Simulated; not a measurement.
{"formula": "Ag4SnSb", "space_group": "P4mm", "property": "orbital make-up of the electronic states", "method": {"name": "r²SCAN, with Löwdin's projections of the states", "program": "our DFT code", "known_error": "In our tests on 61 crystals, our DFT code and VASP agreed within 0.05 eV on a centre and 1 point on a share nine times in ten, but another choice of orbitals often changes a share by 10 to 60% of itself, and typically moves a centre by 0.1 eV, or by 0.3 for an early metal's d and 0.7 for a metal's p."}, "notes": ["Our DFT code projects the states on free atoms' orbitals, made orthogonal by Löwdin's method, and our own script averages over energy, so counts and shares are approximate.", "A shell's centre is the mean energy of the middle 80% of its filled states, over all its element's atoms, and its marks are the means around their 10% and 90% points. Its count includes its share of the bonds, so a formally empty shell has one too.", "Energies are from the Fermi level, and states are counted down to −12 eV, or −17 for Sn 5s, Sn 5p, Sb 5s and Sb 5p. A shell may have gaps between its marks, so its centre is a mean and needn't be a level. Weight in a distant band can pull a mark far out, and the centre too.", "Densities of states are of both spins, and are converged to about 5%, except beside narrow peaks and in dips. Those at the Fermi level are averaged over about 0.1 eV, so beside a steep edge they take in its tail.", "The rest of the states lies in shells that aren't named, such as most elements' outer s, or in no orbital, as between the atoms. Most metals' empty p shells aren't projected on, so their neighbours' counts and shares take in part of that weight.", "These states are calculated without spin–orbit coupling, which would split Sb 5p and Sn 5p."], "values": {"filled_shells": {"Ag 4d": {"electrons_per_atom": 9.8, "centre_eV": -5.01, "lower_mark_eV": -6.1, "upper_mark_eV": -3.8}, "Sn 5s": {"electrons_per_atom": 1.7, "centre_eV": -7.13, "lower_mark_eV": -8.9, "upper_mark_eV": -1.9}, "Sn 5p": {"electrons_per_atom": 2.9, "centre_eV": -2.86, "lower_mark_eV": -6.1, "upper_mark_eV": -0.5}, "Sb 5s": {"electrons_per_atom": 1.8, "centre_eV": -9.3, "lower_mark_eV": -10.6, "upper_mark_eV": -3.0}, "Sb 5p": {"electrons_per_atom": 3.7, "centre_eV": -3.03, "lower_mark_eV": -6.2, "upper_mark_eV": -0.5}}, "states_at_the_fermi_level_per_eV_per_atom": 0.29, "mean_states_per_eV_per_atom_in_ranges_from_the_fermi_level": {"−1.5 to 0 eV": 0.39, "−0.3 to 0 eV": 0.3, "0 to 0.3 eV": 0.28, "0 to 1.5 eV": 0.29}, "shares_at_the_fermi_level_percent": {"Sb 5p": 34, "Sn 5p": 32, "Ag 4d": 13, "Sn 5s": 3, "Sb 5s": 1, "the rest": 17}, "states_at_the_fermi_level_per_eV_per_atom_of_its_element": {"Ag 4d": 0.056, "Sn 5s": 0.053, "Sn 5p": 0.55, "Sb 5s": 0.024, "Sb 5p": 0.59}}, "structure": {"cell": {"a": 4.262, "c": 6.86}, "sites": [["Ag", "1a", 0, 0, 0], ["Ag", "1b", 0.5, 0.5, 0.4223], ["Ag", "2c", 0.5, 0, 0.7087], ["Sn", "1a", 0, 0, 0.408], ["Sb", "1b", 0.5, 0.5, 0.011]], "relaxed_in": "r²SCAN", "starting_structure": "a calculated one from the Alexandria database"}, "ground_state": {"method": "r²SCAN", "program": "our DFT code", "energy_above_hull_meV_per_atom": 69, "magnetic_order": "none"}, "notes_on_the_results": {"notes": ["Within 1.5 eV of the Fermi level the density of states, per eV and atom and averaged over about 0.1 eV, is highest (0.46) at −1.35 eV. Within 1.5 eV of the Fermi level it is lowest (0.25) at +1.15 eV.", "The remaining notes are on the crystal's structure and ground state.", "The crystal's relaxation began in space group Pm with 6 atoms in the primitive cell, and ended within 0.03 Å of the higher symmetry of space group P4mm."]}, "run_times": {"this_property": ["Our DFT code, r²SCAN single point with density of states (6 atoms, 320 k-points, 2,560-point k-mesh for the density of states): 47 s on 16 vCPUs (AMD EPYC)."]}}